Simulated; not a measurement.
{"formula": "LiZn(CO3)(OH)", "space_group": "Pmn2_1", "property": "surface energy and band edges", "of": {"face": "(1 0 0)", "termination": "LiZnCO4H, with LiZnCO4H at 1.65 Å beneath it as cut"}, "method": {"name": "r²SCAN on a slab, with HSE06 for the band edges that are marked so", "program": "dft", "known_error": "In our tests on ten faces, ionisation energies were on average 0.4 eV off in HSE06 and 0.8 in r²SCAN, and up to 1.1 and 1.7 too low (MgO), and seven faces' affinities 0.3 and 0.4 eV off on average, and up to 0.9 and 1.2; the surface energy is untested."}, "notes": ["The band edges are the crystal's own, and leave out the face's states in the gap.", "The cut breaks 4.0 Li–O (1.99 Å) and 4.0 Zn–O (1.95 Å) bonds per nm², for the two new faces together.", "The slab is bare and stoichiometric. A learned potential (PET-OMat) chose its cut and starting positions, from which r²SCAN relaxed it, with its middle held. A reconstruction may have been missed.", "The remaining notes are on the crystal's structure and ground state.", "The gap in r²SCAN is typically 20 to 30% too narrow, by our tests."], "values": {"surface_energy_J_per_m2": 0.52, "ionisation_energy_eV": 6.81, "electron_affinity_eV": 2.29, "ionisation_energy_hse06_eV": 7.78, "electron_affinity_hse06_eV": 1.86, "gap_at_face_eV": 4.29, "filled_surface_states_above_valence_top_eV": 0.22, "tensile_surface_stress_averaged_over_directions_N_per_m": 0.3, "outer_atoms_move_out_from_slab_middle_A": {"Li": -0.1, "Zn": -0.24, "H": 0.21, "C": 0.16, "O": {"least": -0.18, "greatest": 0.38}}}, "structure": {"cell": {"a": 3.305, "b": 5.292, "c": 9.531}, "sites": [["Li", "2a", 0, 0.1668, 0], ["Zn", "2a", 0, 0.4295, 0.338], ["H", "2a", 0, 0.6283, 0.029], ["C", "2a", 0, 0.9413, 0.2715], ["O", "2a", 0, 0.1485, 0.1996], ["O", "2a", 0, 0.5258, 0.9436], ["O", "2a", 0, 0.728, 0.2079], ["O", "2a", 0, 0.9549, 0.4061]], "relaxed_in": "r²SCAN", "starting_structure": "a calculated one from the Open Quantum Materials Database", "slab": {"atoms": 96, "thickness_A": 19.8, "surface_cell": {"a": 5.29, "b": 9.53, "gamma": 90.0}}}, "ground_state": {"method": "r²SCAN", "program": "dft", "energy_above_hull_meV_per_atom": 0, "magnetic_order": "none"}, "run_times": {"this_property": ["The learned potential PET-OMat, first guess at the structure, which DFT may not use (16 atoms): 8 s on 4 vCPUs (AMD EPYC).", "The learned potential PET-OMat, screening and relaxations of candidate slabs, 4 runs (at most 128 atoms): from 2.2 min (1 face) to 13 min (13 faces) on 16 vCPUs, summing to 23 min.", "r²SCAN relaxation in a fixed cell, 4 runs (cell with vacuum): from 15 s (32 atoms, 10 k-points, 6 steps) to 46 s (96 atoms, 8 k-points, 8 steps) on 16 vCPUs (AMD EPYC), summing to 1.8 min.", "r²SCAN single point, 10 runs: from 12 s (64 atoms, 6 k-points, cell with vacuum) to 2.6 min (96 atoms, 81 k-points, cell with vacuum) on 16 vCPUs (AMD EPYC), summing to 8.3 min.", "r²SCAN single point, 6 runs: from 10 s (16 atoms, 105 k-points) to 27 s (32 atoms, 21 k-points, cell with vacuum) on 4 vCPUs (AMD EPYC), summing to 1.8 min.", "r²SCAN single point with band energies, 2 runs (cell with vacuum): 27 s (48 atoms, 21 k-points, bands at 23 k-points) and 63 s (96 atoms, 12 k-points, bands at 18 k-points) on 16 vCPUs (AMD EPYC).", "r²SCAN single point with band energies, 2 runs (16 atoms, bands at 1 k-point): 8 s (30 k-points) and 11 s (48 k-points) on 4 vCPUs (AMD EPYC).", "HSE06 single point with band energies (16 atoms, 30 k-points, bands at 3 k-points): 11 s on 16 vCPUs (AMD EPYC).", "HSE06 single point, 2 runs (cell with vacuum): 36 s (32 atoms, 8 k-points) and 71 s (64 atoms, 6 k-points) on 16 vCPUs (AMD EPYC).", "Together these used 9.9 vCPU-hours.", "These runs were for 4 cuts of its faces together."]}}